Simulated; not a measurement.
{"material": "amorphous Si₄₉N₂₀H₁₇C₁₄ at 2.000 g/cm³", "family": "covalent amorphous films", "design": {"base": "Si", "second": "C", "second_percent": 14, "third": "H", "third_percent": 17, "fourth": "N", "fourth_percent": 20, "packing": 79}, "nominal_atomic_percent": {"C": 14.0, "H": 17.0, "N": 20.0, "Si": 49.0}, "method": "One cell of this glass, which learned potentials quenched from the melt and DFT then relaxed. One cell's values scatter about the glass's. Springs hindered gas molecules from forming while it was hot, and where there is Si they also hinder any O from bonding to C or H. The density is an input. So fast a quench leaves far more dangling bonds than a real film has, and the composition may really crystallise or unmix. VASP then calculated the cells in r²SCAN+rVV10 at one k-point, without spin. A cell counts as relaxed if no force is over 0.15 eV/Å. A learned potential proposes how the ions follow a strain or a field, and directions in which it slides are pinned. That can leave one cell's modulus a fifth too high. The moduli are Voigt's averages, an upper bound. Neighbours are counted within 0.4 Å of the sum of their covalent radii but not across four-membered rings, and their means are over the atoms other than hydrogen. The mean bond length averages each kind of bond's median, and leaves out bonds to hydrogen. The formation energy is from the elements' crystals and molecules, whose runs had their own cutoff and k-meshes, with no correction. The electrons' responses are plain r²SCAN's. The spectrum is of independent electrons on a finer mesh, with the empty bands raised by HSE06's shift. The index is at 633 nm, from ε∞ in a finite field, with that spectrum's dispersion. A defect's absorption can pull a cell's index below √ε∞.", "check_against_measurements": {"summary": "Against measurements on deposited films, at their measured densities, this method's mean error, and its root-mean-square error in a change, were: Young's modulus 15% high and 31% (9 cases, and 4 with no value); index 31% high and 76% (10 cases, and 7 with no value); dielectric constant κ 4% low and 23% (13 cases, and 1 with no value). Over amorphous materials of all sorts, they were 1% high and 2% for 50 bond lengths, and 1% high and 13% for 53 coordination numbers. The index did no better than predicting no change. No formation energy or thermal conductivity was compared.", "properties": {"Young's modulus": {"bar": "missed, with an error in a change of 31%, against a bar of 22% and 143% for predicting no change", "least_change_taken_as_resolved": "37%"}, "dielectric constant κ": {"bar": "missed, with an error in a change of 23%, against a bar of 15% and 40% for predicting no change", "least_change_taken_as_resolved": "27%"}, "mean bond length": {"bar": "missed, with an error in a change of 2.7% among films, against a bar of 2% and 22% for predicting no change", "least_change_taken_as_resolved": "4%"}, "mean coordination number": {"bar": "missed, with an error in a change of 13% (15% among films), against a bar of 10% and 69% for predicting no change", "least_change_taken_as_resolved": "17%"}}, "failed": {"refractive index": "an error in a change of 76%, against a bar of 3.5% and 18% for predicting no change"}}, "atoms_in_the_cell": {"C": 16, "H": 19, "N": 23, "Si": 56}, "density_g_per_cm3": 2.0, "youngs_modulus_gpa": 103.774, "mean_coordination": 3.663, "mean_bond_length_angstrom": 1.944, "formation_energy_ev_per_atom": -0.202, "pressure_gpa": -4.823, "static_dielectric_constant": 9.779, "refractive_index": 2.521, "bulk_modulus_gpa": 53.884, "shear_modulus_gpa": 44.008, "electronic_dielectric_constant": 6.522, "hse06_gap_between_levels_at_gamma_ev": 1.002, "failures": [], "structure_from_the_learned_potential": {"cubic_cell_side_angstrom": 12.048, "positions_angstrom": {"C": [[3.53, 11.039, 2.72], [10.924, 11.601, 5.181], [5.169, 9.695, 0.365], [3.632, 0.091, 11.617], [4.892, 11.404, 8.706], [9.463, 9.983, 3.133], [1.291, 0.66, 1.02], [0.35, 1.256, 7.25], [1.821, 1.869, 9.867], [3.499, 6.679, 9.604], [1.724, 6.584, 6.94], [7.828, 10.34, 8.05], [4.416, 7.782, 2.564], [4.845, 6.525, 6.933], [7.605, 11.503, 1.145], [11.066, 10.436, 8.031]], "H": [[8.942, 7.213, 3.041], [11.297, 0.929, 9.766], [11.519, 3.149, 8.98], [0.213, 5.882, 9.151], [6.833, 10.131, 10.43], [9.587, 5.412, 8.579], [10.505, 0.379, 2.654], [7.042, 2.308, 1.012], [7.048, 7.564, 3.626], [10.599, 8.09, 1.543], [9.403, 11.373, 10.149], [0.443, 10.609, 10.398], [2.205, 4.737, 11.061], [7.727, 8.904, 1.512], [9.742, 5.61, 6.233], [10.945, 10.795, 0.862], [6.887, 7.43, 0.413], [6.197, 5.665, 2.461], [11.081, 7.899, 3.893]], "N": [[6.543, 1.008, 6.92], [9.414, 9.145, 5.979], [10.908, 7.454, 7.541], [6.297, 9.038, 6.049], [3.367, 1.206, 7.227], [0.438, 10.613, 3.025], [7.816, 11.242, 5.284], [3.39, 9.11, 7.266], [0.428, 9.195, 5.872], [9.365, 0.342, 7.566], [7.957, 7.216, 7.488], [1.865, 11.063, 8.235], [2.878, 8.925, 4.715], [1.94, 11.51, 5.362], [6.291, 0.411, 11.21], [0.981, 8.425, 9.058], [2.11, 9.753, 0.666], [5.597, 8.648, 8.651], [4.659, 2.178, 9.58], [4.798, 11.324, 5.509], [3.172, 9.557, 10.16], [3.495, 4.085, 8.301], [6.254, 10.064, 3.288]], "Si": [[9.499, 6.479, 7.568], [1.197, 6.499, 2.267], [6.255, 10.428, 4.966], [2.13, 2.0, 2.033], [4.891, 0.299, 7.019], [0.484, 10.663, 4.811], [0.53, 2.658, 3.778], [3.31, 5.848, 7.9], [11.766, 5.051, 3.842], [6.275, 10.172, 8.944], [10.984, 0.026, 6.986], [10.022, 8.2, 2.908], [7.756, 10.163, 2.298], [6.573, 10.864, 11.896], [3.362, 10.265, 8.594], [10.962, 9.024, 6.797], [1.166, 5.112, 5.771], [3.17, 2.327, 8.669], [9.434, 11.019, 8.722], [6.548, 0.919, 0.875], [5.102, 5.674, 5.265], [4.966, 8.372, 7.035], [3.84, 6.763, 0.97], [7.877, 8.847, 6.864], [9.628, 2.65, 5.591], [10.88, 10.916, 2.328], [4.881, 0.613, 10.271], [4.133, 0.601, 1.574], [5.321, 7.292, 9.685], [2.932, 7.53, 3.642], [9.248, 4.825, 4.894], [4.921, 3.911, 9.453], [2.308, 8.043, 10.15], [3.576, 5.327, 10.959], [2.037, 0.948, 11.401], [2.702, 4.633, 2.031], [7.021, 4.557, 5.958], [3.471, 10.281, 11.697], [3.348, 10.784, 4.61], [1.906, 0.24, 6.98], [6.489, 6.024, 7.895], [3.037, 5.146, 4.336], [7.367, 2.34, 6.117], [1.842, 7.995, 0.418], [0.105, 2.81, 6.133], [1.761, 11.015, 1.857], [0.567, 10.158, 8.99], [10.8, 1.205, 4.183], [2.06, 8.476, 6.228], [7.847, 11.865, 6.918], [5.589, 7.895, 11.912], [0.411, 7.015, 8.222], [5.824, 6.796, 3.363], [0.196, 1.849, 9.074], [4.843, 9.656, 2.271], [9.365, 10.505, 4.88]]}}, "structure_relaxed_by_dft": {"cubic_cell_side_angstrom": 12.048, "positions_angstrom": {"C": [[3.533, 11.049, 2.726], [10.926, 11.641, 5.192], [5.145, 9.617, 0.375], [3.634, 0.059, 11.628], [4.878, 11.364, 8.711], [9.464, 10.025, 3.153], [1.324, 0.689, 1.056], [0.338, 1.28, 7.283], [1.815, 1.838, 9.901], [3.456, 6.677, 9.52], [1.699, 6.619, 6.884], [7.818, 10.375, 8.084], [4.429, 7.821, 2.667], [4.876, 6.538, 6.871], [7.619, 11.399, 1.085], [11.059, 10.458, 8.048]], "H": [[8.935, 7.278, 3.347], [11.264, 0.946, 9.806], [11.526, 3.182, 9.028], [0.224, 5.876, 9.13], [6.83, 9.958, 10.439], [9.584, 5.375, 8.448], [10.509, 0.43, 2.638], [7.077, 2.233, 0.953], [7.041, 7.645, 3.751], [10.435, 8.001, 1.598], [9.413, 11.329, 10.216], [0.428, 10.613, 10.42], [2.233, 4.58, 10.996], [7.718, 8.801, 1.624], [9.762, 5.701, 6.115], [10.931, 10.809, 0.873], [6.904, 7.417, 0.351], [6.327, 5.812, 2.416], [11.17, 7.975, 3.888]], "N": [[6.512, 1.028, 6.925], [9.414, 9.193, 5.99], [10.911, 7.483, 7.538], [6.299, 9.097, 6.067], [3.358, 1.229, 7.263], [0.435, 10.64, 3.033], [7.815, 11.287, 5.315], [3.389, 9.1, 7.266], [0.416, 9.237, 5.888], [9.364, 0.372, 7.609], [7.983, 7.28, 7.491], [1.86, 11.057, 8.236], [2.827, 8.987, 4.722], [1.925, 11.553, 5.372], [6.294, 0.308, 11.171], [0.973, 8.428, 9.067], [2.099, 9.755, 0.68], [5.606, 8.593, 8.646], [4.677, 2.095, 9.574], [4.777, 11.348, 5.523], [3.175, 9.529, 10.167], [3.41, 4.159, 8.495], [6.258, 10.112, 3.301]], "Si": [[9.511, 6.497, 7.491], [1.168, 6.549, 2.275], [6.251, 10.488, 4.981], [2.19, 2.045, 2.039], [4.893, 0.312, 7.044], [0.481, 10.693, 4.822], [0.556, 2.702, 3.786], [3.31, 5.947, 7.787], [11.694, 5.087, 3.79], [6.252, 10.135, 8.946], [10.971, 0.052, 7.009], [10.007, 8.227, 3.005], [7.758, 10.125, 2.31], [6.541, 10.763, 11.867], [3.349, 10.249, 8.599], [10.956, 9.066, 6.81], [1.126, 5.14, 5.7], [3.176, 2.291, 8.729], [9.429, 11.044, 8.763], [6.578, 0.838, 0.831], [5.181, 5.589, 5.262], [4.974, 8.381, 7.02], [3.852, 6.794, 1.142], [7.881, 8.917, 6.878], [9.573, 2.63, 5.542], [10.881, 10.952, 2.338], [4.87, 0.528, 10.256], [4.166, 0.576, 1.594], [5.305, 7.211, 9.674], [2.9, 7.568, 3.686], [9.246, 4.786, 4.786], [5.318, 3.734, 9.409], [2.301, 8.023, 10.16], [3.451, 4.934, 10.216], [2.039, 0.918, 11.431], [2.759, 4.742, 2.003], [7.07, 4.504, 6.093], [3.473, 10.257, 11.705], [3.332, 10.815, 4.618], [1.893, 0.262, 6.999], [6.546, 6.104, 7.859], [3.077, 5.212, 4.337], [7.193, 2.22, 5.714], [1.848, 7.986, 0.457], [0.049, 2.836, 6.155], [1.772, 11.022, 1.874], [0.56, 10.167, 9.009], [10.84, 1.233, 4.185], [2.039, 8.518, 6.229], [7.833, 11.925, 6.964], [5.545, 7.782, 11.919], [0.409, 7.029, 8.21], [5.863, 6.829, 3.411], [0.174, 1.862, 9.115], [4.843, 9.653, 2.297], [9.359, 10.562, 4.898]]}}, "run_times": ["melt and quenches on learned NEPs in LAMMPS, and an anneal on PET-MAD-S 1.6, 6 runs (113 to 114 atoms): 5,667 to 5,821 s each on 4 vCPUs (AMD EPYC).", "r²SCAN+rVV10 relaxation in VASP, 6 runs (113 to 114 atoms): 386 to 1,902 s each on 16 vCPUs (AMD EPYC, Intel Xeon).", "r²SCAN response to a field in VASP, 3 runs (114 atoms): 753 to 1,788 s each on 16 vCPUs (Intel Xeon).", "r²SCAN response to a field in VASP (again, by damped steps, as the Born charges had missed their sum rule), 2 runs (114 atoms): 4,118 to 5,188 s each on 16 vCPUs (AMD EPYC).", "r²SCAN+rVV10 force constants in VASP, 2 runs (114 atoms): 676 to 934 s each on 16 vCPUs (AMD EPYC).", "r²SCAN+rVV10 elastic constants in VASP, 6 runs (113 to 114 atoms): 998 to 1,988 s each on 16 vCPUs (AMD EPYC, Intel Xeon).", "HSE06 levels in VASP, 4 runs (113 to 114 atoms): 87 to 733 s each on 16 vCPUs (AMD EPYC, Intel Xeon).", "r²SCAN optical spectrum in VASP, 4 runs (113 to 114 atoms): 464 to 696 s each on 16 vCPUs (AMD EPYC, Intel Xeon).", "r²SCAN response to a field in VASP (again, by damped steps, as the Born charges had missed their sum rule), with no result: 4,775 s on 16 vCPUs (Intel Xeon).", "r²SCAN response to a field in VASP, with no result: 57 s on 16 vCPUs (Intel Xeon)."]}